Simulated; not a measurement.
{"formula": "Zr6Pt7Al16", "space_group": "Fm-3m", "property": "shifts of the vibrations at Γ with pressure", "method": {"name": "harmonic modes at Γ, from force constants by perturbation theory in r²SCAN, in cells with 2% less and more volume, with the shape and atoms relaxed", "program": "The DFT code, with our own scripts for the modes and their slopes", "known_error": "In our only test on a metal, Sb, the slope was nearly twice the measured one, while in 14 insulators without moments, half of 62 measured slopes, all under 10 cm⁻¹ per GPa, were met within 0.4."}, "notes": ["A Grüneisen parameter is −d ln ν/d ln V, and a slope is that times the frequency over the bulk modulus, both at zero pressure and 0 K.", "In our tests, two codes' Grüneisen parameters differed by up to 0.15 for lines above 170 cm⁻¹, and mostly by up to 0.4 for those from 90 to 150, and none under 90 was compared. For a line near 90 cm⁻¹ that pressure softens fast, they were −5.9 and −4.4.", "In our tests on 20 non-magnetic metals in r²SCAN, 1.5 times the k-points along each axis changed the highest line's Grüneisen parameter by 3% or less in 18, and by 10 and 14% in the other two.", "The k-points can move a metal's low modes far: in our tests a denser mesh raised one by half in one metal, and made a large imaginary one real in another.", "The values leave out spin–orbit coupling."], "caution": "Some of these results are doubtful; see the notes after them.", "values": {"highest_mode_slope_cm-1_per_GPa": 3.9, "highest_mode_gruneisen_parameter": 1.52, "least_gruneisen_parameter_of_modes_from_50_cm-1": 0.9, "modes": [{"frequency_cm-1": 68, "symmetry": "T2u", "allowed_in": "neither Raman nor infrared", "gruneisen_parameter": 2.8, "slope_cm-1_per_GPa": 1.2, "kinetic_energy_and_motion": "Pt 96%"}, {"frequency_cm-1": 73, "symmetry": "Eg", "allowed_in": "Raman", "gruneisen_parameter": 0.9, "slope_cm-1_per_GPa": 0.4, "kinetic_energy_and_motion": "Zr 99%"}, {"frequency_cm-1": 78, "symmetry": "T1u", "allowed_in": "infrared", "gruneisen_parameter": 2.4, "slope_cm-1_per_GPa": 1.2, "kinetic_energy_and_motion": "Pt 84%"}, {"frequency_cm-1": 104, "symmetry": "T2u", "allowed_in": "neither Raman nor infrared", "gruneisen_parameter": 1.8, "slope_cm-1_per_GPa": 1.2, "kinetic_energy_and_motion": "Pt 94%"}, {"frequency_cm-1": 107, "symmetry": "T1u", "allowed_in": "infrared", "gruneisen_parameter": 2.4, "slope_cm-1_per_GPa": 1.6, "kinetic_energy_and_motion": "Pt 98%"}, {"frequency_cm-1": 118, "symmetry": "Eu", "allowed_in": "neither Raman nor infrared", "gruneisen_parameter": 1.8, "slope_cm-1_per_GPa": 1.4, "kinetic_energy_and_motion": "Pt 94%"}, {"frequency_cm-1": 125, "symmetry": "T1u", "allowed_in": "infrared", "gruneisen_parameter": 2.1, "slope_cm-1_per_GPa": 1.7, "kinetic_energy_and_motion": "Pt 70%, Zr 28%"}, {"frequency_cm-1": 137, "symmetry": "A2u", "allowed_in": "neither Raman nor infrared", "gruneisen_parameter": 3.0, "slope_cm-1_per_GPa": 2.6, "kinetic_energy_and_motion": "Pt 91%"}, {"frequency_cm-1": 142, "symmetry": "T1u", "allowed_in": "infrared", "gruneisen_parameter": 1.9, "slope_cm-1_per_GPa": 1.7, "kinetic_energy_and_motion": "Pt 59%, Zr 37%"}, {"frequency_cm-1": 144, "symmetry": "T2g", "allowed_in": "Raman", "gruneisen_parameter": 1.7, "slope_cm-1_per_GPa": 1.5, "kinetic_energy_and_motion": "Zr 76%, Al 24%"}, {"frequency_cm-1": 154, "symmetry": "T1u", "allowed_in": "infrared", "gruneisen_parameter": 1.5, "slope_cm-1_per_GPa": 1.5, "kinetic_energy_and_motion": "Zr 71%, Pt 15%"}, {"frequency_cm-1": 158, "symmetry": "A1g", "allowed_in": "Raman", "gruneisen_parameter": 1.6, "slope_cm-1_per_GPa": 1.6, "kinetic_energy_and_motion": "Zr 96%"}, {"frequency_cm-1": 178, "symmetry": "T1g", "allowed_in": "neither Raman nor infrared", "gruneisen_parameter": 1.51, "slope_cm-1_per_GPa": 1.7, "kinetic_energy_and_motion": "Zr 95%"}, {"frequency_cm-1": 183, "symmetry": "T2u", "allowed_in": "neither Raman nor infrared", "gruneisen_parameter": 1.43, "slope_cm-1_per_GPa": 1.7, "kinetic_energy_and_motion": "Zr 93%"}, {"frequency_cm-1": 205, "symmetry": "Eu", "allowed_in": "neither Raman nor infrared", "gruneisen_parameter": 2.08, "slope_cm-1_per_GPa": 2.7, "kinetic_energy_and_motion": "Al 100%"}, {"frequency_cm-1": 208, "symmetry": "T1g", "allowed_in": "neither Raman nor infrared", "gruneisen_parameter": 2.2, "slope_cm-1_per_GPa": 2.9, "kinetic_energy_and_motion": "Al 98%"}, {"frequency_cm-1": 221, "symmetry": "A2u", "allowed_in": "neither Raman nor infrared", "gruneisen_parameter": 2.29, "slope_cm-1_per_GPa": 3.2, "kinetic_energy_and_motion": "Al 92%"}, {"frequency_cm-1": 231, "symmetry": "T1u", "allowed_in": "infrared", "gruneisen_parameter": 2.2, "slope_cm-1_per_GPa": 3.2, "kinetic_energy_and_motion": "Al 85%"}, {"frequency_cm-1": 250, "symmetry": "T2u", "allowed_in": "neither Raman nor infrared", "gruneisen_parameter": 2.12, "slope_cm-1_per_GPa": 3.4, "kinetic_energy_and_motion": "Al 94%"}, {"frequency_cm-1": 252, "symmetry": "T2g", "allowed_in": "Raman", "gruneisen_parameter": 1.78, "slope_cm-1_per_GPa": 2.8, "kinetic_energy_and_motion": "Al 92%"}, {"frequency_cm-1": 259, "symmetry": "Eg", "allowed_in": "Raman", "gruneisen_parameter": 2.02, "slope_cm-1_per_GPa": 3.3, "kinetic_energy_and_motion": "Al 99%"}, {"frequency_cm-1": 262, "symmetry": "A1g", "allowed_in": "Raman", "gruneisen_parameter": 1.75, "slope_cm-1_per_GPa": 2.9, "kinetic_energy_and_motion": "Al 96%"}, {"frequency_cm-1": 273, "symmetry": "T2g", "allowed_in": "Raman", "gruneisen_parameter": 1.32, "slope_cm-1_per_GPa": 2.3, "kinetic_energy_and_motion": "Al 95%"}, {"frequency_cm-1": 275, "symmetry": "T1u", "allowed_in": "infrared", "gruneisen_parameter": 1.38, "slope_cm-1_per_GPa": 2.4, "kinetic_energy_and_motion": "Al 85%"}, {"frequency_cm-1": 285, "symmetry": "T2g", "allowed_in": "Raman", "gruneisen_parameter": 1.84, "slope_cm-1_per_GPa": 3.3, "kinetic_energy_and_motion": "Al 89%"}, {"frequency_cm-1": 297, "symmetry": "T1u", "allowed_in": "infrared", "gruneisen_parameter": 1.82, "slope_cm-1_per_GPa": 3.4, "kinetic_energy_and_motion": "Al 91%"}, {"frequency_cm-1": 315, "symmetry": "A2u", "allowed_in": "neither Raman nor infrared", "gruneisen_parameter": 1.91, "slope_cm-1_per_GPa": 3.8, "kinetic_energy_and_motion": "Al 100%"}, {"frequency_cm-1": 362, "symmetry": "T1g", "allowed_in": "neither Raman nor infrared", "gruneisen_parameter": 1.6, "slope_cm-1_per_GPa": 3.7, "kinetic_energy_and_motion": "Al 97%"}, {"frequency_cm-1": 370, "symmetry": "T2u", "allowed_in": "neither Raman nor infrared", "gruneisen_parameter": 1.65, "slope_cm-1_per_GPa": 3.9, "kinetic_energy_and_motion": "Al 92%"}, {"frequency_cm-1": 380, "symmetry": "Eu", "allowed_in": "neither Raman nor infrared", "gruneisen_parameter": 1.74, "slope_cm-1_per_GPa": 4.2, "kinetic_energy_and_motion": "Al 95%"}, {"frequency_cm-1": 385, "symmetry": "A1g", "allowed_in": "Raman", "gruneisen_parameter": 1.69, "slope_cm-1_per_GPa": 4.1, "kinetic_energy_and_motion": "Al 100%"}, {"frequency_cm-1": 393, "symmetry": "T1u", "allowed_in": "infrared", "gruneisen_parameter": 1.76, "slope_cm-1_per_GPa": 4.4, "kinetic_energy_and_motion": "Al 96%"}, {"frequency_cm-1": 401, "symmetry": "T2g", "allowed_in": "Raman", "gruneisen_parameter": 1.61, "slope_cm-1_per_GPa": 4.1, "kinetic_energy_and_motion": "Al 99%"}, {"frequency_cm-1": 405, "symmetry": "Eg", "allowed_in": "Raman", "gruneisen_parameter": 1.52, "slope_cm-1_per_GPa": 3.9, "kinetic_energy_and_motion": "Al 100%"}], "bulk_modulus_GPa": 158}, "structure": {"cell": {"a": 12.353}, "sites": [["Zr", "24e", 0.3137, 0, 0], ["Pt", "4a", 0, 0, 0], ["Pt", "24d", 0, 0.25, 0.25], ["Al", "32f", 0.1202, 0.1202, 0.1202], ["Al", "32f", 0.3341, 0.3341, 0.3341]], "relaxed_in": "r²SCAN", "starting_structure": "a calculated one from the Materials Project"}, "ground_state": {"method": "r²SCAN", "program": "dft", "energy_above_hull_meV_per_atom": 0, "magnetic_order": "none"}, "notes_on_the_results": {"notes": ["If it's really a metal, free electrons largely hide the infrared lines.", "A separate calculation of its harmonic spectrum, by frozen waves, found no imaginary mode at its own wavevectors."]}, "run_times": {"this_property": ["r²SCAN relaxation in a fixed cell, 3 runs (29 atoms, 6×6×6 k-mesh): from 16 s (2 steps) to 22 s (3 steps) on 16 vCPUs (AMD EPYC), summing to 57 s.", "r²SCAN DFPT Γ-point phonons with their ground state, 3 runs (29 atoms, 6×6×6 k-mesh): 36 to 52 min each on 16 vCPUs (AMD EPYC), summing to 2.2 h.", "Together these used 36 vCPU-hours."]}}